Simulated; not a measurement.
{"formula": "InAlAs2", "space_group": "P-4m2", "property": "quasiparticle band gap", "method": {"name": "G₀W₀ from r²SCAN, without phonons or spin–orbit coupling, but for the values that name the coupling", "program": "dft", "known_error": "In our tests on 16 semiconductors with heavy atoms, none an oxide, G₀W₀ from r²SCAN missed the measured band gap by 0.2 eV on average without spin–orbit coupling, and by 0.13 with it."}, "notes": ["For the gap with spin–orbit coupling, each band edge is moved as the coupling moves it in r²SCAN.", "The DFT code gives the quasiparticle levels, and our own scripts extrapolate them in plane waves and k-points and interpolate them onto a denser mesh of k-points."], "caution": "The crystal's structure or ground state is in some doubt; see the notes after the results.", "structure": {"cell": {"a": 4.144, "c": 5.875}, "sites": [["In", "1a", 0, 0, 0], ["Al", "1c", 0.5, 0.5, 0.5], ["As", "2g", 0, 0.5, 0.2714]], "relaxed_in": "r²SCAN+rVV10", "starting_structure": "a calculated one, made by putting other elements into a structure from the Materials Project or the Crystallography Open Database and relaxing it with the learned potential PET-OMat"}, "values": {"band_gap_eV": 1.72, "gap_type": "direct", "valence_top_at": "Γ", "conduction_bottom_at": "Γ", "least_direct_gap_eV": 1.72, "numerical_error_eV": 0.06, "quasiparticle_weight_at_valence_top": 0.77, "quasiparticle_weight_at_conduction_bottom": 0.79, "gap_between_the_same_states_in_r²SCAN_eV": 1.26, "gap_between_the_same_states_with_bare_exchange_eV": 6.4, "band_gap_with_spin_orbit_eV": 1.62, "least_direct_gap_with_spin_orbit_eV": 1.62}, "ground_state": {"method": "r²SCAN+rVV10", "program": "dft", "energy_above_hull_meV_per_atom": 12, "band_gap_eV": 1.24, "magnetic_order": "none"}, "notes_on_the_results": {"notes": ["G₀W₀ starts from r²SCAN without rVV10, whose gap on this structure is 1.26 eV.", "On 108 k-points, with the screening and the empty bands cut off at 100 eV, G₀W₀'s gap is an unconverged 1.73 eV. Extrapolating the mesh, from 64 and 108 points, changes that by +0.04 eV. Extrapolating the basis, by runs with harder PAW files and cutoffs of up to 400 eV on a coarser mesh, and by a remainder that is fitted to higher cutoffs in small cells, changes it by −0.04 eV. The numerical error is about ±0.06 eV, mostly from the basis.", "The remaining notes are on the crystal's structure and ground state.", "Another structure of this formula, one from Alexandria in space group I-42d, lies 12 meV per atom below the crystal."]}, "run_times": {"this_property": ["G₀W₀@r²SCAN quasiparticle energies with their ground state, 6 runs (4 atoms): from 5 s (4 k-points, 252 bands, 100 eV screening cutoff) to 59 s (4 k-points, 1,864 bands, 400 eV screening cutoff) on 4 vCPUs (AMD EPYC), summing to 2.3 min.", "r²SCAN+rVV10 single point with band energies (4 atoms, 96 k-points, bands at 26 k-points): 7 s on 4 vCPUs (AMD EPYC).", "r²SCAN single point, 2 runs (4 atoms): 4 s (96 k-points) and 5 s (392 k-points) on 4 vCPUs (AMD EPYC).", "r²SCAN single point with band energies, 2 runs (4 atoms, 96 k-points): 3 s (bands at 14 k-points) and 5 s (bands at 78 k-points) on 4 vCPUs (AMD EPYC).", "r²SCAN+SOC single point with band energies (4 atoms, 96 k-points, with a search for the band edges over many further k-points): 6 s on 16 vCPUs (AMD EPYC).", "Together these used 12 vCPU-minutes."]}}